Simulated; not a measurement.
{"formula": "VFeAlC", "space_group": "P-3m1", "property": "relaxed structure and formation energy", "method": {"name": "r²SCAN", "program": "dft", "known_error": "On magnetic metals in our tests, it missed measured formation enthalpies by 0.08 eV per atom and volumes by 2% on average. Its competing phases and elements may have used any of our builds. Put on one zero, their energies agreed within 0.13 meV per atom in nine of ten, but about one magnetic run in fifty ended in another state."}, "notes": ["A learned potential took the relaxation's first steps, and DFT finished it. No distortion of lower symmetry was looked for, except any that an order of spins or orbitals brings, so the crystal may be unstable against one.", "The hull is built from a list of measured and predicted phases of these elements, in the same method. Most of those were relaxed by a learned potential and then loosely by DFT, which in a few left the potential's cell as it was.", "In our tests the cohesive energies of 22 transition metals missed by 0.4 eV per atom on average, and a compound carries its elements' errors in proportion.", "The states at the Fermi level are averaged over about 0.1 eV.", "A label such as C1 counts that element's sites, in the structure's order.", "Our list of phases has no other structure of this formula, so none was compared.", "r²SCAN puts the magnetic metals Cr, Fe and Co too low in energy beside many of their compounds, so one that has been made can seem unstable, most of all where that element is among its competing phases. In our tests, the formation energies of CoSb, Co₂P, Zr₂Co, HfCo₂, FeGe, FeSi and Cr₃Si lay about 0.1 to 0.2 eV per atom above measured ones, but those of Pt's alloys with Cr or Fe (CrPt₃, FePt, FePt₃ and Fe₃Pt) lay about as far below.", "r²SCAN can give a metal moments that are too large, or that the real one lacks, and can choose the wrong order."], "caution": "Some of these results are doubtful; see the notes after them.", "structure": {"cell": {"a": 2.849, "c": 12.759}, "sites": [["V", "2d", "1/3", "2/3", 0.0895], ["Fe", "2d", "1/3", "2/3", 0.4187], ["Al", "2d", "1/3", "2/3", 0.7421], ["C", "1a", 0, 0, 0], ["C", "1b", 0, 0, 0.5]], "relaxed_in": "r²SCAN", "before_relaxation": {"source": "a guess, made by putting other elements into a known structure and scaling its cell", "space_group": "P-3m1", "cell": {"a": 2.864, "c": 12.796}, "sites": [["V", "2d", "1/3", "2/3", 0.0876], ["Fe", "2d", "1/3", "2/3", 0.4175], ["Al", "2d", "1/3", "2/3", 0.7433], ["C", "1a", 0, 0, 0], ["C", "1b", 0, 0, 0.5]]}}, "values": {"formation_energy_eV_per_atom": -0.264, "energy_above_hull_meV_per_atom": 166, "cohesive_energy_eV_per_atom": 5.4, "band_gap_eV": 0.0, "states_at_fermi_level_per_eV_per_atom": 0.51, "unenhanced_sommerfeld_coefficient_mJ_per_K2_per_mol_of_atoms": 1.21, "density_g_per_cm3": 5.4, "volume_Å3_per_atom": 11.21, "magnetic_order": "antiferromagnetic", "kind_of_order_is_decided_in_this_method": false, "net_moment_μB_per_formula_unit": 0.0, "dimensions_of_bonding": 3, "is_polar": false, "nearest_neighbours_Å": {"Fe–C": 1.94, "V–C": 2.0, "Fe–Al": 2.63}, "neighbours": {"V": "3 C at 2.00 Å, 3 Al at 2.71 Å and 9 V (3 at 2.81 and 6 at 2.85 Å)", "Fe": "3 C at 1.94 Å, 3 Al at 2.63 Å and 9 Fe (3 at 2.65 and 6 at 2.85 Å)", "Al": "3 Fe at 2.63 Å, 3 V at 2.71 Å and 6 Al at 2.85 Å [anticuboctahedron]", "C1": "6 V at 2.00 Å [CV₆ octahedron]", "C2": "6 Fe at 1.94 Å [CFe₆ octahedron, angles 86 to 94°]"}, "lowest_mixture_of_other_formulas": [{"formula": "V6C5", "space_group": "P3_112", "share_of_atoms": 0.458, "formation_energy_eV_per_atom": -0.662, "structure_is_from": "the Materials Project"}, {"formula": "Fe2Al", "space_group": "P-3m1", "share_of_atoms": 0.25, "formation_energy_eV_per_atom": -0.227, "structure_is_from": "Alexandria"}, {"formula": "Fe3Al4", "space_group": "C2/m", "share_of_atoms": 0.194, "formation_energy_eV_per_atom": -0.251, "structure_is_by_analogy": true}, {"formula": "Al4C3", "space_group": "R-3m", "share_of_atoms": 0.097, "formation_energy_eV_per_atom": -0.22, "structure_is_from": "the Materials Project"}], "energy_above_that_mixture_meV_per_atom": 166}, "notes_on_the_results": {"notes": ["Through its 3 C, V shares edges with 3 V, and corners with 9 V (V–C–V 91 to 180°). Through its 3 C, Fe shares edges with 3 Fe, and corners with 9 Fe (Fe–C–Fe 94 to 180°). That count leaves out Al.", "The formation energy is relative to bcc V, ferromagnetic bcc Fe, fcc Al and graphite.", "The magnetic order is undecided, since the lowest states are too close to rank with confidence."]}, "run_times": {"relaxation_and_ground_state": ["The learned potential PET-OMat, first guess at the structure, which DFT may not use (8 atoms): 9 s on 4 vCPUs (Intel Xeon).", "r²SCAN single point, 11 runs (8 atoms): from 6 s (128 k-points, spin-polarised) to 21 s (576 k-points, spin-polarised, light settings) on 4 vCPUs (AMD EPYC), summing to 2.3 min.", "r²SCAN single point, 16 runs (spin-polarised): from 9 s (16 atoms, 392 k-points, light settings) to 62 s (32 atoms, 400 k-points) on 16 vCPUs (AMD EPYC), summing to 4.8 min.", "r²SCAN relaxation, 3 runs (spin-polarised): from 10 s (8 atoms, 441 k-points, 7 steps) to 38 s (32 atoms, 120 k-points, 6 steps) on 16 vCPUs (AMD EPYC), summing to 82 s.", "r²SCAN single point with band energies (16 atoms, 800 k-points, bands at 122 k-points, spin-polarised): 21 s on 16 vCPUs (AMD EPYC).", "Together these used 1.9 vCPU-hours."]}}